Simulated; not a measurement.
{"formula": "FrCr5S8", "space_group": "C2/m", "property": "magnetic ordering temperature, exchange couplings and magnons", "method": {"name": "r²SCAN fit to collinear orders' energies, with a classical Monte Carlo", "program": "The DFT code and UppASD 6.0.2", "known_error": "On insulators in our tests, it came within a quarter of the measured ordering temperature for 8 of 17, and was mostly too high."}, "notes": ["The couplings are from the energies of collinear orders, with the relaxed crystal held. 41 runs were made, in cells of up to 42 atoms. The k-meshes have 48 to 120 points.", "The magnons are from linear spin-wave theory without anisotropy.", "The Curie–Weiss temperature is much rougher than an ordering temperature, and can have the wrong sign where couplings compete.", "A coupling's neighbours are the number of such pairs that an atom of its first site has, on average.", "With the same couplings, quantum spins S would have mean-field and Curie–Weiss temperatures (S + 1)/S times as large as these classical ones.", "For Cr, Mn, Fe and Ni, r²SCAN's couplings are about 1.2 to 2.2 times too strong (judging by Alaei et al., arXiv:2504.15764). Classical spins order too low, which partly hides that in the temperature.", "An element's sites are numbered as they come in the structure.", "The values leave out spin–orbit coupling.", "The remaining notes are on the crystal's structure and ground state.", "Nearly all the compounds of Fr from which the hull is built are copies of like elements' compounds, so a missing competing phase is likelier than usual.", "r²SCAN can choose the wrong magnetic order, or give one to a crystal that really has none."], "caution": "The crystal's structure or ground state is in some doubt; see the notes after the results.", "values": {"neel_temperature_K": 135, "mean_field_temperature_K": 318, "curie_weiss_temperature_K": 103, "model_keeps_the_order": true, "magnon_bandwidth_meV": 81, "fastest_magnon_speed_km_per_s": 6.8, "slowest_magnon_speed_km_per_s": 3.3, "mean_spins_with_what_they_induce_μB": {"Cr1": 3.0, "Cr2": 3.0, "Cr3": 3.0}, "chief_couplings": [{"pair": "Cr2–Cr3", "distance_Å": 2.96, "neighbours": 1, "spins": "opposed", "J_meV": -26.8}, {"pair": "Cr2–Cr3", "distance_Å": 4.51, "neighbours": 2, "spins": "parallel", "J_meV": 2.1}, {"pair": "Cr2–Cr3", "distance_Å": 4.61, "neighbours": 2, "spins": "opposed", "J_meV": 1.6}, {"pair": "Cr2–Cr3", "distance_Å": 6.05, "neighbours": 1, "spins": "parallel", "J_meV": 0.28}, {"pair": "Cr2–Cr3", "distance_Å": 6.14, "neighbours": 2, "spins": "opposed", "J_meV": 0.13}, {"pair": "Cr2–Cr3", "distance_Å": 6.73, "neighbours": 2, "spins": "parallel", "J_meV": -0.45}, {"pair": "Cr2–Cr3", "distance_Å": 7.41, "neighbours": 2, "spins": "opposed", "J_meV": -0.07}, {"pair": "Cr1–Cr2", "distance_Å": 3.46, "neighbours": 4, "spins": "parallel", "J_meV": 8.8}, {"pair": "Cr1–Cr2", "distance_Å": 6.08, "neighbours": 2, "spins": "opposed", "J_meV": 0.0}, {"pair": "Cr1–Cr2", "distance_Å": 7.03, "neighbours": 4, "spins": "opposed", "J_meV": -1.0}, {"pair": "Cr3–Cr3", "distance_Å": 3.46, "neighbours": 2, "spins": "parallel", "J_meV": 18.7}, {"pair": "Cr3–Cr3", "distance_Å": 3.53, "neighbours": 2, "spins": "parallel", "J_meV": 14.1}, {"pair": "Cr3–Cr3", "distance_Å": 6.07, "neighbours": 2, "spins": "parallel", "J_meV": 0.4}, {"pair": "Cr3–Cr3", "distance_Å": 6.74, "neighbours": 2, "spins": "opposed", "J_meV": -0.5}, {"pair": "Cr1–Cr1", "distance_Å": 3.53, "neighbours": 2, "spins": "parallel", "J_meV": 1.5}, {"pair": "Cr1–Cr1", "distance_Å": 7.06, "neighbours": 2, "spins": "parallel", "J_meV": -1.3}, {"pair": "Cr2–Cr2", "distance_Å": 3.53, "neighbours": 2, "spins": "parallel", "J_meV": 12.0}, {"pair": "Cr2–Cr2", "distance_Å": 3.59, "neighbours": 2, "spins": "opposed", "J_meV": -3.5}, {"pair": "Cr2–Cr2", "distance_Å": 5.94, "neighbours": 1, "spins": "parallel", "J_meV": -1.4}, {"pair": "Cr2–Cr2", "distance_Å": 6.91, "neighbours": 2, "spins": "parallel", "J_meV": -2.8}, {"pair": "Cr2–Cr2", "distance_Å": 7.06, "neighbours": 2, "spins": "parallel", "J_meV": -1.6}, {"pair": "Cr1–Cr3", "distance_Å": 4.46, "neighbours": 4, "spins": "opposed", "J_meV": 0.9}, {"pair": "Cr1–Cr3", "distance_Å": 6.69, "neighbours": 4, "spins": "opposed", "J_meV": -0.25}, {"pair": "Cr1–Cr3", "distance_Å": 6.73, "neighbours": 2, "spins": "parallel", "J_meV": -0.19}, {"pair": "Cr1–Cr3", "distance_Å": 6.83, "neighbours": 2, "spins": "opposed", "J_meV": 0.4}]}, "structure": {"cell": {"a": 18.101, "b": 3.53, "c": 8.863, "beta": 105.32}, "sites": [["Fr", "2a", 0, 0, 0], ["Cr", "2d", 0, 0.5, 0.5], ["Cr", "4i", 0.1622, 0, 0.4862], ["Cr", "4i", 0.2058, 0, 0.8327], ["S", "4i", 0.0763, 0, 0.6488], ["S", "4i", 0.2593, 0, 0.3399], ["S", "4i", 0.3264, 0, 0.0179], ["S", "4i", 0.4099, 0, 0.6569]], "relaxed_in": "r²SCAN", "starting_structure": "a guess, made by putting other elements into another crystal's structure, with its cell estimated from like compounds, by learned potentials and a fit to DFT's volumes"}, "ground_state": {"method": "r²SCAN", "program": "dft", "energy_above_hull_meV_per_atom": 0, "magnetic_order": "antiferromagnetic"}, "notes_on_the_results": {"notes": ["They are fitted to E = −Σ J e·e over pairs of unit vectors, so a positive J favours parallel spins. There are 30 couplings, out to 7.4 Å, which take in those of longer bonds. Of the couplings, 5 are too small to tell from none, and taken as none. The fit misses the energies by 0.06 meV per spin, where those energies span 59 meV per spin.", "All of one atom's couplings add up to: Cr1 +35.9, Cr2 +67.3, Cr3 +92.4 meV. In such a sum each counts as positive where it favours this order. In the model, parallel spins lie 22 meV per spin above this order, with the structure held.", "In the model this order is stable against every small turn, so no spiral, canting or other order lies lower.", "The remaining notes are on the crystal's structure and ground state.", "Without a U, the gap in r²SCAN of a compound with moments on an open d shell can be several times too narrow."]}, "run_times": {"this_property": ["r²SCAN single point, 31 runs (spin-polarised): from 1.9 min (14 atoms, 120 k-points) to 35 min (28 atoms, 60 k-points) on 4 vCPUs (Intel Xeon), summing to 4.2 h.", "r²SCAN single point, 10 runs (42 atoms, 48 k-points, spin-polarised): 4.3 to 8.9 min each on 16 vCPUs (Intel Xeon), summing to 62 min.", "UppASD, classical Heisenberg Monte Carlo temperature scan with the model's ground state and spin waves (10 spins and 130 couplings per cell, supercells of some thousands of spins): 39 s on 16 vCPUs (AMD EPYC).", "Together these used 33 vCPU-hours."]}}